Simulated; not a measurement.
{"formula": "AgGa8", "space_group": "I4/mmm", "property": "Bader charges", "method": {"name": "r²SCAN, with Bader's analysis of the density", "program": "our DFT code", "known_error": "In our tests on over 100 crystals, our DFT code's and VASP's mean charges of an element differed by 0.01 e in the median, and by about 0.3 e at most, in perchlorates, where our DFT code's match a calculation with all the electrons."}, "notes": ["A Bader charge is not an oxidation state: in a salt it's usually smaller, and in an alloy it also counts how the atoms share the space.", "Our own script averages the atoms' charges, and gives any maximum of the density on a bond between two like atoms of a non-metal or metalloid to those atoms.", "Electrons between the atoms, as in an electride, count as an atom's unless the density has a maximum there."], "values": {"mean_charges_e": {"Ag": -0.22, "Ga": 0.03}, "mean_basin_volumes_Å3": {"Ag": 18.6, "Ga": 17.5}}, "structure": {"cell": {"a": 8.8, "c": 4.094}, "sites": [["Ag", "2a", 0, 0, 0], ["Ga", "8h", 0.335, 0.335, 0], ["Ga", "8i", 0.3308, 0, 0]], "relaxed_in": "r²SCAN", "starting_structure": "a calculated one from the Alexandria database"}, "ground_state": {"method": "r²SCAN", "program": "our DFT code", "energy_above_hull_meV_per_atom": 131, "magnetic_order": "none"}, "run_times": {"this_property": ["Our DFT code, r²SCAN single point with Bader charges (9 atoms, 648 k-points): 19 s on 4 vCPUs (AMD EPYC)."]}}